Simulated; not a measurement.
{"formula": "SrNb8O14", "space_group": "Pbam", "property": "surface energy and band edges", "of": {"face": "(0 1 0)", "termination": "half a plane of O, with O at 0.72 Å beneath it as cut"}, "method": {"name": "r²SCAN on a slab, with HSE06 for the band edges that are marked so", "program": "dft", "known_error": "In our tests on ten faces, ionisation energies were on average 0.4 eV off in HSE06 and 0.8 in r²SCAN, and up to 1.1 and 1.7 too low (MgO), and seven faces' affinities 0.3 and 0.4 eV off on average, and up to 0.9 and 1.2; the surface energy is untested."}, "notes": ["The band edges given are the crystal's own.", "The surface stress is rough: in our test on one face of a metal, it went from 0.8 to 1.9 N/m with the mesh and the thickness.", "The cut leaves half of one plane on each side, and a face that ends in a whole plane can have very different values.", "The cut breaks 18.2 Nb–O (1.94 to 2.18 Å) and 3.6 Sr–O (2.93 Å) bonds per nm², for the two new faces together.", "The slab is bare and stoichiometric. A learned potential (PET-OMat) chose its cut and starting positions, from which r²SCAN relaxed it, with its middle held. A reconstruction may have been missed."], "caution": "Some of these results are doubtful; see the notes after them.", "values": {"surface_energy_J_per_m2": 1.89, "ionisation_energy_eV": 5.8, "electron_affinity_eV": 5.39, "ionisation_energy_hse06_eV": 6.19, "electron_affinity_hse06_eV": 5.27, "work_function_eV": 5.35, "gap_at_face_eV": 0.0, "tensile_surface_stress_averaged_over_directions_N_per_m": -0.9, "outer_atoms_move_out_from_slab_middle_A": {"O": {"least": 0.07, "greatest": 0.5}}}, "structure": {"cell": {"a": 9.255, "b": 10.281, "c": 5.949}, "sites": [["Sr", "2a", 0, 0, 0], ["Nb", "4g", 0.1195, 0.335, 0], ["Nb", "4h", 0.117, 0.8371, 0.5], ["Nb", "8i", 0.1253, 0.5767, 0.2313], ["O", "2b", 0, 0, 0.5], ["O", "2d", 0, 0.5, 0.5], ["O", "4g", 0.2365, 0.1514, 0], ["O", "4h", 0.233, 0.6802, 0.5], ["O", "8i", 0.0057, 0.7537, 0.2466], ["O", "8i", 0.2393, 0.9136, 0.2468]], "relaxed_in": "r²SCAN", "starting_structure": "a measured one from the Crystallography Open Database", "slab": {"atoms": 92, "thickness_A": 20.6, "surface_cell": {"a": 5.95, "b": 9.26, "gamma": 90.0}}}, "ground_state": {"method": "r²SCAN", "program": "dft", "energy_above_hull_meV_per_atom": 0, "magnetic_order": "none"}, "notes_on_the_results": {"notes": ["Relaxing moves O atoms by up to 1.7 Å, so the values are of a face that has rearranged, and may no longer end as it was cut.", "The face has states of its own at the Fermi level. Moments or a larger reconstruction could open a gap and lower the energy.", "HSE06 was run on a mesh that is coarse for a slab with no gap, so its band edges are less sure.", "Another cut of this face gives 1.79 J/m², as the mean of its two sides.", "The remaining notes are on the crystal's structure and ground state.", "In r²SCAN, a gap as narrow as this crystal's is often half the real one, or less."]}, "run_times": {"this_property": ["The learned potential PET-OMat, first guess at the structure, which DFT may not use (46 atoms): 14 s on 4 vCPUs (AMD EPYC).", "The learned potential PET-OMat, screening and relaxations of candidate slabs, 4 runs: from 1.9 min (at most 128 atoms, 1 face) to 9.4 min (at most 200 atoms, 8 faces) on 16 vCPUs (AMD EPYC), summing to 20 min.", "r²SCAN relaxation in a fixed cell, 15 runs (cell with vacuum): from 48 s (46 atoms, 12 k-points, 9 steps) to 8.3 min (138 atoms, 21 k-points, 8 steps) on 16 vCPUs (AMD EPYC), summing to 57 min.", "r²SCAN single point, 26 runs: from 22 s (46 atoms, 12 k-points, cell with vacuum) to 12 min (92 atoms, 60 k-points, cell with vacuum) on 16 vCPUs, summing to 1.7 h.", "HSE06 single point with band energies (46 atoms, 45 k-points, bands at 2 k-points): 66 s on 32 vCPUs (AMD EPYC).", "HSE06 single point, 4 runs: from 3.6 min (46 atoms, 45 k-points) to 94 min (92 atoms, 8 k-points, cell with vacuum) on 32 vCPUs (AMD EPYC), summing to 3.9 h.", "HSE06 single point, 2 runs (46 atoms, 12 k-points, cell with vacuum): 31 to 32 min each on 16 vCPUs (AMD EPYC).", "r²SCAN single point with band energies, 3 runs: from 11 s (46 atoms, 45 k-points, bands at 1 k-point) to 4.9 min (92 atoms, 60 k-points, bands at 18 k-points, cell with vacuum) on 16 vCPUs (AMD EPYC), summing to 5.3 min.", "Together these used 190 vCPU-hours.", "These runs were for 5 cuts of its faces together."]}}